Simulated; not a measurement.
{"formula": "Ba6AgP2", "space_group": "P-31m", "property": "plasma frequency and Fermi velocity", "method": {"name": "r²SCAN+rVV10", "program": "The DFT code and BoltzTraP2 26.3.1", "known_error": "In our tests on 28 metals, its plasma frequencies missed the measured ones by 13% in the median and were mostly too high, most of all in the magnets Fe and FeSn, at 1.7 and 2.6 times the measured."}, "notes": ["BoltzTraP2 interpolated the bands from 416 irreducible k-points. The sums over the Fermi surface are at 300 K, without spin–orbit coupling. The plasma frequency is Drude's, unscreened. All electrons are taken to have one mean free path λ, which isn't calculated. Correlations that make electrons heavier are left out.", "These are the figures of the magnetic order that is given, and can change much with that order.", "The remaining notes are on the crystal's structure and ground state.", "r²SCAN+rVV10 can give a metal moments that are too large, or that the real one lacks, and can choose the wrong order."], "caution": "The crystal's structure or ground state is in some doubt; see the notes after the results.", "values": {"plasma_frequency_eV": 1.23, "rms_fermi_velocity_1e5_m_per_s": 2.2, "resistivity_times_mean_free_path_1e-16_ohm_m2": 76.9, "lowest_plasma_frequency_eV": 1.21, "highest_plasma_frequency_eV": 1.24, "resistivity_times_mean_free_path_along_best_axis_1e-16_ohm_m2": 73.5, "resistivity_times_mean_free_path_along_worst_axis_1e-16_ohm_m2": 78.7, "spin_polarisation_of_current_percent": -53}, "structure": {"cell": {"a": 7.964, "c": 7.813}, "sites": [["Ba", "6k", 0.3486, 0, 0.2662], ["Ag", "1a", 0, 0, 0], ["P", "2d", "1/3", "2/3", 0.5]], "relaxed_in": "r²SCAN+rVV10", "starting_structure": "a calculated one from the Alexandria database"}, "ground_state": {"method": "r²SCAN+rVV10", "program": "dft", "energy_above_hull_meV_per_atom": 64, "magnetic_order": "ferromagnetic", "kind_of_order_is_decided_in_this_method": false}, "notes_on_the_results": {"notes": ["The plasma frequency is 1.24 eV in the ab plane and 1.21 along c, with a root mean square of 1.23.", "The resistivity times λ is 78.7 × 10⁻¹⁶ Ω m² in the ab plane and 73.5 along c, with a harmonic mean of 76.9.", "The mean plasma frequency is 0.60 eV for the majority spin and 1.08 eV for the minority spin, which add in squares. In these sums the two spins have 0.10 and 0.47 states per eV and atom, with root-mean-square velocities of 2.50 and 2.12 × 10⁵ m/s. With one relaxation time, the current's spin polarisation is 53%, in favour of the minority spin.", "The remaining notes are on the crystal's structure and ground state.", "The magnetic order is undecided, since no order with opposed spins was tried."]}, "run_times": {"this_property": ["r²SCAN+rVV10 single point with band energies, 5 runs (9 atoms, 7×7×7 k-mesh, spin-polarised): from 29 s (bands at 34 k-points) to 59 s (bands at 320 k-points) on 16 vCPUs (AMD EPYC), summing to 4.0 min.", "BoltzTraP2, band interpolation and Boltzmann transport, 3 runs (9 atoms): from 3 s (11 bands, 34 irreducible k-points) to 5 s (12 bands, 416 irreducible k-points) on 4 vCPUs (AMD EPYC), summing to 12 s.", "Together these used 64 vCPU-minutes."]}}